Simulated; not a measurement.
{"formula": "Y12Pd5In", "space_group": "Immm", "property": "electric field gradients and quadrupole couplings", "method": {"name": "r²SCAN", "program": "our DFT code", "known_error": "In our tests on 74 crystals, 83 quadrupole couplings of various elements lay typically 10% from the measured ones, and within 25% four times in five, though small ones can be far off."}, "notes": ["The gradients are for atoms at rest. Vzz is the tensor's principal value of largest size. A coupling is the size of eQVzz/h, for the isotope's tabulated quadrupole moment Q (Stone, IAEA, INDC(NDS)-0833, 2021). A site's number counts its element's sites in the structure's order.", "Spin–orbit coupling is left out, which can move the gradients at and beside In. In our tests it moved some heavy elements' by next to nothing, and Bi's in Bi₂Se₃ by over half."], "caution": "Some of these results are doubtful; see the notes after them.", "values": {"sites": {"Y1": {"Vzz_1e21_V_per_m2": 4.13, "asymmetry": 0.52}, "Y2": {"Vzz_1e21_V_per_m2": 2.12, "asymmetry": 0.06}, "Y3": {"Vzz_1e21_V_per_m2": -5.95, "asymmetry": 0.21}, "Pd1": {"Vzz_1e21_V_per_m2": -9.27, "asymmetry": 0.03, "isotope": "105Pd", "quadrupole_coupling_size_MHz": 148, "highest_NQR_line_MHz": 44.4}, "Pd2": {"Vzz_1e21_V_per_m2": 17.1, "asymmetry": 0.81, "isotope": "105Pd", "quadrupole_coupling_size_MHz": 274, "highest_NQR_line_MHz": 74.7}, "Pd3": {"Vzz_1e21_V_per_m2": -16.4, "asymmetry": 0.64, "isotope": "105Pd", "quadrupole_coupling_size_MHz": 261, "highest_NQR_line_MHz": 73.3}, "In": {"Vzz_1e21_V_per_m2": 5.17, "asymmetry": 0.02, "Vzz_axis": "along b", "isotope": "115In", "quadrupole_coupling_size_MHz": 96.5, "highest_NQR_line_MHz": 16.1}}}, "structure": {"cell": {"a": 9.509, "b": 9.79, "c": 10.245}, "sites": [["Y", "8l", 0, 0.1899, 0.2218], ["Y", "8m", 0.3005, 0, 0.3271], ["Y", "8n", 0.292, 0.1816, 0], ["Pd", "2a", 0, 0, 0], ["Pd", "4g", 0, 0.3512, 0], ["Pd", "4j", 0.5, 0, 0.1341], ["In", "2c", 0.5, 0.5, 0]], "relaxed_in": "r²SCAN", "starting_structure": "a calculated one from the Alexandria database"}, "ground_state": {"method": "r²SCAN", "program": "our DFT code", "energy_above_hull_meV_per_atom": 4, "magnetic_order": "none"}, "notes_on_the_results": {"notes": ["By Löwdin's projections, In's p orbital along the axis of Vzz holds 0.95 electrons, and the two across it 0.97 each on average. These counts move charge from anions to cations, so they compare only between sites with like neighbours, and to about 0.03 electron. In our tests an imbalance of under 0.2 electron followed the gradient poorly.", "The gradient at Pd1, Pd2 and Pd3 is what is left of large parts that cancel. In our repeats of gradients over 0.3 × 10²¹ V/m² that passed our other checks, our DFT code's and VASP's sizes differed by over a quarter at 3 of 36 sites of Pd and 12 of 55 of Pt.", "At Y1, Y2, Y3, Pd1, Pd2 and Pd3, a coarser mesh of k-points may change the gradient by up to a quarter, or by 0.04 × 10²¹ V/m² where it is small.", "Where the asymmetry is near 1, Vzz's sign and axis say little."]}, "run_times": {"this_property": ["Our DFT code, r²SCAN single point with electric field gradients, 2 runs (18 atoms): 28 s (192 k-points) and 46 s (500 k-points) on 16 vCPUs (Intel Xeon).", "Our DFT code, r²SCAN single point (18 atoms, 192 k-points): 39 s on 16 vCPUs (Intel Xeon).", "Together these used 30 vCPU-minutes."]}}